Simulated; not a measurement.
{"formula": "Pt3Sb", "space_group": "I4/mmm", "property": "Raman spectrum", "method": {"name": "harmonic modes at Γ, from force constants by perturbation theory in r²SCAN", "program": "The DFT code, with our own scripts for the modes and their symmetries", "known_error": "In our tests on 8 metals, half of 23 measured Raman lines were met within 2.1%, but three were 13 to 15% off."}, "notes": ["Only a few kinds of bond are examined in naming a mode's motion, so it may also stretch others.", "The lines' areas aren't calculated.", "A negative frequency is an imaginary one.", "The k-points can move a metal's low modes far: in our tests a denser mesh raised one by half in one metal, and made a large imaginary one real in another.", "Wavevectors q are in the reciprocal axes of the conventional cell.", "The values leave out spin–orbit coupling."], "caution": "Some of these results are doubtful; see the notes after them.", "values": {"lines_allowed_by_symmetry": 6, "strongest_line_cm-1": null, "strongest_line_percent_of_area": null, "strongest_line_efficiency_1e-9_per_cm_per_sr": null, "total_efficiency_1e-9_per_cm_per_sr": null, "lines": [{"frequency_cm-1": -18, "symmetry": "B1g", "kinetic_energy_and_motion": "Pt 100%"}, {"frequency_cm-1": 50, "symmetry": "Eg", "kinetic_energy_and_motion": "Pt 66%, Sb 34%"}, {"frequency_cm-1": 104, "symmetry": "Eg", "kinetic_energy_and_motion": "Sb 55%, Pt 45%; stretches Pt–Sb"}, {"frequency_cm-1": 116, "symmetry": "A1g", "kinetic_energy_and_motion": "Pt 95%"}, {"frequency_cm-1": 150, "symmetry": "A1g", "kinetic_energy_and_motion": "Sb 95%; stretches Pt–Sb"}, {"frequency_cm-1": 164, "symmetry": "Eg", "kinetic_energy_and_motion": "Pt 89%"}], "optical_modes_by_where_symmetry_allows_them": {"Raman": "2A1g + B1g + 3Eg", "infrared": "3A2u + 4Eu", "neither Raman nor infrared": "B2u"}}, "structure": {"cell": {"a": 3.951, "c": 17.229}, "sites": [["Pt", "4c", 0, 0.5, 0], ["Pt", "4d", 0, 0.5, 0.25], ["Pt", "4e", 0, 0, 0.1135], ["Sb", "4e", 0, 0, 0.3641]], "relaxed_in": "r²SCAN", "starting_structure": "a calculated one from the Materials Project"}, "ground_state": {"method": "r²SCAN", "program": "dft", "energy_above_hull_meV_per_atom": 79, "magnetic_order": "none"}, "notes_on_the_results": {"notes": ["In r²SCAN the crystal has no gap, so any laser would be in resonance.", "The lowest frequency is too near zero to tell whether the crystal would distort, since for such a vibration a real one under 20 cm⁻¹ can't be told from an imaginary one.", "Its harmonic spectrum, by frozen waves, has a mode of 50i cm⁻¹ at q = (1/2, 1/2, 1/2), so the crystal may distort at 0 K, and all of this is for the undistorted structure.", "The remaining notes are on the crystal's structure and ground state.", "Spin–orbit coupling takes the ground state's density of states at the Fermi level from 0.13 to 0.18 per eV per atom."]}, "run_times": {"this_property": ["r²SCAN DFPT Γ-point phonons with their ground state (8 atoms, 675 k-points): 18 min on 16 vCPUs (AMD EPYC)."]}}